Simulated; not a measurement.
{"material": "amorphous Fe₄₈P₂₅Co₂₂Si₅", "nominal_atomic_percent": {"Co": 22.0, "Fe": 48.0, "P": 25.0, "Si": 5.0}, "how_its_cells_were_made": "The learned potential PET-OMat-S 1.0 cooled 4 melts of about 100 atoms (starting temperature 1500 to 1700 K) at 16 to 19 K/ps, with its pressure corrected to DFT's, to 45% of their starting temperature, and then to 300 K in a few ps. VASP, in r²SCAN at one k-point, with collinear spin from a ferromagnetic start, then relaxed each glass's atoms and volume at 0 K. So fast a quench leaves more disorder than a real glass has, and the composition may really crystallise or unmix.", "cell": "Number 4 of 4. One cell's values scatter about the glass's.", "atoms_in_the_cell": {"Co": 22, "Fe": 49, "P": 26, "Si": 5}, "structure": {"method": "A learned potential's quench, relaxed in r²SCAN by VASP.", "cubic_cell_side_angstrom": 10.525, "positions_angstrom": {"Co": [[3.44, 3.46, 0.28], [1.43, 3.15, 9.3], [6.87, 7.96, 9.37], [2.02, 1.1, 7.67], [8.39, 8.51, 1.15], [0.21, 8.64, 2.33], [10.49, 9.99, 4.41], [2.1, 4.25, 4.8], [0.81, 8.58, 6.38], [5.89, 1.34, 2.26], [9.0, 8.35, 7.61], [10.22, 1.47, 5.56], [5.75, 1.32, 8.77], [7.12, 2.28, 0.14], [6.43, 5.78, 0.22], [3.24, 8.98, 9.38], [9.09, 4.77, 4.03], [3.29, 1.21, 1.94], [8.93, 5.71, 7.81], [9.96, 1.66, 8.11], [9.41, 7.35, 4.03], [3.21, 0.94, 9.95]], "Fe": [[0.05, 8.02, 10.39], [8.14, 9.35, 5.49], [2.6, 6.97, 7.79], [3.65, 2.25, 5.73], [3.08, 6.58, 3.88], [5.21, 6.64, 5.24], [4.57, 6.82, 9.51], [4.98, 5.33, 7.39], [0.94, 6.01, 3.0], [3.09, 4.54, 2.5], [1.26, 2.13, 1.1], [8.12, 0.85, 3.93], [1.81, 1.88, 3.84], [4.38, 0.25, 4.15], [6.87, 10.28, 0.27], [1.84, 9.7, 0.59], [5.48, 3.99, 9.4], [6.9, 9.84, 7.59], [4.89, 8.14, 7.5], [6.2, 2.48, 4.59], [7.07, 7.24, 6.69], [4.61, 4.4, 4.66], [10.02, 1.92, 2.75], [7.82, 3.09, 2.55], [3.29, 8.45, 5.45], [7.23, 4.5, 6.02], [9.94, 0.1, 0.55], [8.79, 6.41, 10.14], [4.39, 0.24, 6.99], [9.59, 2.57, 10.51], [0.59, 6.09, 5.56], [3.68, 2.65, 8.25], [0.57, 9.65, 8.7], [2.55, 9.45, 3.18], [1.39, 4.65, 7.28], [0.75, 5.62, 9.62], [3.39, 7.47, 1.48], [7.73, 3.49, 8.4], [4.48, 9.84, 1.25], [9.9, 4.51, 1.52], [5.72, 8.91, 5.31], [5.58, 3.78, 1.87], [7.74, 1.69, 6.65], [6.57, 9.68, 2.99], [2.11, 0.17, 5.47], [5.3, 6.1, 2.77], [7.8, 6.0, 2.24], [9.77, 3.82, 6.37], [6.11, 7.93, 1.31]], "P": [[1.41, 2.63, 6.2], [6.4, 0.41, 5.36], [0.93, 0.26, 2.4], [4.16, 2.51, 3.48], [4.96, 1.89, 0.28], [9.9, 10.22, 6.78], [8.13, 1.03, 1.68], [0.51, 3.84, 3.36], [8.8, 9.3, 3.2], [1.45, 4.36, 0.76], [10.04, 3.97, 8.6], [8.63, 2.79, 4.77], [1.15, 7.99, 4.28], [3.14, 5.75, 6.01], [6.84, 5.88, 8.57], [2.53, 9.34, 7.42], [6.74, 4.67, 3.81], [4.6, 8.37, 3.3], [9.8, 6.77, 1.68], [0.97, 1.05, 9.67], [2.17, 7.26, 10.15], [5.28, 9.61, 9.36], [4.34, 5.46, 0.77], [7.87, 4.24, 0.61], [8.83, 6.16, 5.71], [7.97, 1.16, 8.92]], "Si": [[3.08, 4.89, 9.0], [8.71, 9.31, 9.54], [0.26, 7.05, 7.93], [7.09, 7.52, 3.88], [5.65, 2.96, 6.94]]}}, "density": {"method": "The volume that VASP's r²SCAN gave after the learned potential's quench.", "known_error": "Against 31 measured amorphous metals it was 3% high on average, and its root-mean-square error in a change was 9%.", "g_per_cm3": 7.09}}